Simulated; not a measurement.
{"formula": "TiVPt2", "space_group": "P4/mmm", "property": "Bader charges", "method": {"name": "r²SCAN, with Bader's analysis of the density", "program": "our DFT code", "known_error": "In our tests on over 100 crystals, our DFT code's and VASP's mean charges of an element differed by 0.01 e in the median, and by about 0.3 e at most, in perchlorates, where our DFT code's match a calculation with all the electrons."}, "notes": ["A Bader charge is not an oxidation state: in a salt it's usually smaller, and in an alloy it also counts how the atoms share the space.", "Our own script averages the atoms' charges, and gives any maximum of the density on a bond between two like atoms of a non-metal or metalloid to those atoms.", "Electrons between the atoms, as in an electride, count as an atom's unless the density has a maximum there.", "The values leave out spin–orbit coupling.", "The remaining notes are on the crystal's structure and ground state.", "r²SCAN can give a metal moments that are too large, or that the real one lacks, and can choose the wrong order."], "caution": "The crystal's structure or ground state is in some doubt; see the notes after the results.", "values": {"mean_charges_e": {"Ti": 1.49, "V": 1.07, "Pt": -1.28}, "mean_basin_volumes_Å3": {"Ti": 9.4, "V": 10.3, "Pt": 19.9}}, "structure": {"cell": {"a": 3.913, "c": 3.883}, "sites": [["Ti", "1a", 0, 0, 0], ["V", "1c", 0.5, 0.5, 0], ["Pt", "2e", 0, 0.5, 0.5]], "relaxed_in": "r²SCAN", "starting_structure": "a calculated one from the Alexandria database"}, "ground_state": {"method": "r²SCAN", "program": "our DFT code", "energy_above_hull_meV_per_atom": 0, "magnetic_order": "antiferromagnetic"}, "notes_on_the_results": {"notes": ["The remaining notes are on the crystal's structure and ground state.", "In its magnetic order, a distortion strains the crystal by up to 0.3%, which is averaged out in the structure that is given."]}, "run_times": {"this_property": ["Our DFT code, r²SCAN single point with Bader charges (8 atoms, 800 k-points, spin-polarised): 41 s on 16 vCPUs (AMD EPYC)."]}}